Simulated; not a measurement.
{"material": "amorphous B₆₄Si₃₁Sr₅ oxide", "family": "silicate glasses and oxynitrides", "design": {"base": "B", "second": "Sr", "second_percent": 5, "third": "Si", "third_percent": 31, "fourth": null, "fourth_percent": 0, "nitrogen": 0}, "nominal_atomic_percent": {"B": 24.33, "O": 61.98, "Si": 11.79, "Sr": 1.9}, "method": "One cell of this glass, which learned potentials quenched from the melt and DFT then relaxed. One cell's values scatter about the glass's. Springs kept the hot anions from pairing. So fast a quench leaves more disorder than a real glass has, and the composition may really crystallise or unmix. VASP then calculated the cells in r²SCAN+rVV10 at one k-point, without spin. A cell counts as relaxed if no force is over 0.15 eV/Å. A learned potential proposes how the ions follow a strain or a field, and directions in which it slides are pinned. That can leave one cell's modulus a fifth too high. The moduli are Voigt's averages, an upper bound. Neighbours are counted within 1.32 times the cation's usual distance to its three nearest anions, and their means are over the cations. The mean bond length averages each kind of bond's median. The formation energy is from the elements' crystals and molecules, whose runs had their own cutoff and k-meshes, with no correction. The electrons' responses are plain r²SCAN's. The spectrum is of independent electrons on a finer mesh, with the empty bands raised by HSE06's shift. Tauc's line is fitted where α is 30,000 to 200,000 per cm, and no gap is given where it ends well below the cells' lowest transitions. The index is at 633 nm, from ε∞ in a finite field, with that spectrum's dispersion.", "check_against_measurements": {"summary": "Against measurements on dense films and bulk glasses of oxides and oxynitrides, this method's mean error, and its root-mean-square error in a change, were: density 1% low and 5% (45 cases); Young's modulus 18% low and 21% (29 cases); index 1% high and 3% (34 cases); dielectric constant κ 3% low and 37% (76 cases); Tauc gap 13% low and 23% (31 cases, and 1 with no value). Over amorphous materials of all sorts, they were 1% high and 2% for 50 bond lengths, and 1% high and 13% for 53 coordination numbers. No formation energy or thermal conductivity was compared.", "properties": {"density": {"bar": "met", "least_change_taken_as_resolved": "12%"}, "Young's modulus": {"bar": "missed, with an error in a change of 21% (23% among films), against a bar of 11% and 64% for predicting no change", "least_change_taken_as_resolved": "26%"}, "refractive index": {"bar": "missed, with an error in a change of 4.1% among films, against a bar of 3.5% and 19% for predicting no change", "least_change_taken_as_resolved": "7%"}, "dielectric constant κ": {"bar": "missed, with an error in a change of 37% (45% among films), against a bar of 15% and 90% for predicting no change", "least_change_taken_as_resolved": "57%"}, "Tauc gap": {"bar": "missed, with an error in a change of 23%, against a bar of 9% and 39% for predicting no change", "least_change_taken_as_resolved": "26%"}, "mean bond length": {"bar": "missed, with an error in a change of 2.7% among films, against a bar of 2% and 22% for predicting no change", "least_change_taken_as_resolved": "4%"}, "mean coordination number": {"bar": "missed, with an error in a change of 13% (15% among films), against a bar of 10% and 69% for predicting no change", "least_change_taken_as_resolved": "17%"}}}, "atoms_in_the_cell": {"B": 24, "O": 61, "Si": 12, "Sr": 1}, "density_g_per_cm3": 1.965, "youngs_modulus_gpa": 36.169, "mean_coordination": 3.486, "mean_bond_length_angstrom": 1.529, "formation_energy_ev_per_atom": -2.705, "bulk_modulus_gpa": 21.766, "shear_modulus_gpa": 14.786, "failures": [], "structure_from_the_learned_potential": {"cubic_cell_side_angstrom": 11.126, "positions_angstrom": {"B": [[8.599, 7.868, 10.94], [3.256, 5.565, 2.176], [6.556, 9.204, 0.37], [6.007, 6.678, 7.424], [7.451, 0.238, 1.509], [0.492, 4.966, 0.016], [6.517, 2.499, 0.969], [10.008, 4.079, 9.48], [0.529, 11.107, 2.732], [1.777, 2.13, 3.155], [4.173, 6.107, 9.055], [8.064, 0.422, 3.936], [5.685, 3.136, 7.409], [0.991, 10.486, 6.371], [2.451, 4.288, 4.178], [2.916, 4.978, 10.939], [6.896, 0.314, 9.03], [5.293, 7.109, 5.107], [2.115, 6.687, 7.625], [1.192, 9.527, 0.924], [4.395, 11.036, 8.639], [0.974, 4.521, 8.161], [1.438, 7.325, 5.339], [3.056, 10.239, 10.604]], "O": [[1.978, 9.456, 10.932], [10.926, 9.903, 6.114], [4.978, 6.925, 6.363], [0.556, 5.778, 1.122], [2.021, 3.652, 7.948], [8.455, 8.122, 9.625], [0.587, 8.416, 1.419], [7.426, 1.57, 4.167], [7.102, 10.575, 0.485], [4.145, 0.131, 7.295], [5.3, 2.628, 1.588], [3.382, 10.402, 9.304], [0.728, 1.251, 3.204], [1.057, 5.842, 7.834], [9.307, 8.468, 4.661], [2.742, 1.94, 6.074], [10.878, 3.993, 8.453], [3.246, 9.438, 2.636], [3.812, 10.843, 0.449], [3.419, 6.919, 2.051], [10.064, 6.886, 2.849], [9.716, 7.223, 0.244], [3.269, 5.099, 3.467], [0.169, 6.811, 5.314], [3.953, 5.361, 10.199], [1.571, 3.381, 3.65], [6.141, 3.368, 8.639], [2.087, 10.531, 5.493], [5.543, 9.071, 1.46], [5.423, 6.153, 8.614], [8.907, 5.881, 4.973], [7.657, 8.241, 0.753], [10.892, 10.227, 3.454], [6.835, 3.314, 11.075], [2.991, 1.761, 2.655], [6.047, 8.895, 10.214], [7.095, 4.076, 4.708], [1.318, 0.098, 7.486], [5.07, 0.236, 2.692], [6.654, 7.963, 7.677], [6.383, 2.341, 6.517], [7.442, 1.588, 1.413], [6.996, 5.678, 6.908], [6.463, 6.583, 4.524], [5.521, 0.412, 9.187], [4.649, 7.952, 4.212], [8.817, 10.987, 4.921], [2.499, 4.478, 5.526], [3.132, 6.811, 8.493], [4.492, 3.683, 7.026], [8.709, 3.768, 9.265], [5.02, 2.45, 4.209], [2.118, 7.479, 6.494], [7.938, 10.834, 2.742], [3.106, 4.718, 1.151], [7.681, 1.372, 9.374], [7.463, 10.311, 8.526], [1.645, 4.727, 10.442], [1.004, 10.763, 1.502], [10.417, 4.476, 10.739], [1.96, 7.693, 4.133]], "Si": [[10.029, 9.931, 4.782], [2.953, 3.433, 6.666], [7.371, 2.952, 9.589], [7.096, 8.778, 8.966], [10.797, 7.094, 1.414], [7.388, 5.511, 5.387], [9.959, 6.962, 4.461], [4.594, 1.802, 2.785], [4.407, 10.184, 1.786], [6.472, 2.615, 4.93], [3.306, 7.966, 3.301], [2.714, 0.441, 6.636]], "Sr": [[7.214, 8.383, 3.095]]}}, "structure_relaxed_by_dft": {"cubic_cell_side_angstrom": 11.194, "positions_angstrom": {"B": [[8.447, 7.806, 0.216], [3.228, 5.81, 2.471], [6.416, 9.264, 0.494], [5.974, 6.46, 7.509], [7.275, 0.392, 1.19], [0.635, 5.13, 11.178], [6.231, 2.455, 0.266], [10.298, 3.906, 9.606], [0.504, 0.26, 2.759], [1.899, 2.324, 3.244], [4.226, 5.932, 9.248], [7.999, 0.642, 3.6], [5.973, 2.833, 7.117], [0.737, 10.713, 6.394], [2.877, 4.296, 4.498], [3.06, 5.06, 0.072], [6.957, 11.131, 9.083], [5.31, 7.24, 5.254], [2.228, 6.585, 7.764], [1.046, 9.752, 0.993], [4.385, 10.776, 8.635], [1.162, 4.321, 8.172], [1.44, 7.585, 5.649], [2.958, 10.266, 10.713]], "O": [[1.811, 9.59, 11.059], [10.646, 10.411, 6.094], [4.962, 6.855, 6.459], [0.67, 6.113, 0.937], [2.227, 3.473, 8.029], [8.29, 7.738, 10.065], [0.346, 8.705, 1.511], [7.629, 1.904, 3.807], [6.833, 10.675, 0.313], [4.041, 10.815, 7.285], [4.968, 2.533, 0.792], [3.367, 10.308, 9.425], [0.812, 1.487, 3.287], [1.242, 5.624, 7.771], [9.425, 8.679, 4.477], [2.952, 1.708, 6.215], [11.155, 3.798, 8.56], [3.231, 9.709, 2.894], [3.69, 10.893, 0.49], [3.277, 7.172, 2.317], [10.685, 6.811, 3.136], [9.499, 7.194, 0.822], [3.285, 5.375, 3.777], [0.109, 7.265, 5.702], [4.123, 5.43, 10.539], [1.916, 3.414, 4.062], [7.155, 2.951, 7.754], [1.835, 10.576, 5.508], [5.436, 9.251, 1.625], [5.368, 5.737, 8.589], [9.013, 6.171, 5.092], [7.567, 8.473, 1.041], [10.783, 10.687, 3.429], [6.551, 3.105, 10.326], [2.943, 2.057, 2.411], [5.922, 8.705, 10.472], [7.269, 4.373, 4.485], [1.233, 0.08, 7.557], [4.988, 0.498, 2.576], [6.572, 7.699, 7.975], [5.96, 2.47, 5.789], [7.193, 1.729, 0.962], [7.01, 5.603, 6.872], [6.546, 6.881, 4.66], [5.576, 0.092, 9.025], [4.64, 8.151, 4.429], [8.486, 11.044, 4.633], [3.393, 4.216, 5.756], [3.158, 6.645, 8.737], [4.755, 2.992, 7.719], [9.081, 3.305, 9.553], [5.276, 3.002, 3.364], [2.207, 7.537, 6.767], [7.858, 11.157, 2.406], [3.174, 4.94, 1.447], [7.781, 1.005, 9.311], [7.538, 9.936, 8.809], [1.845, 4.707, 10.688], [0.998, 11.01, 1.568], [10.646, 4.606, 10.746], [1.942, 7.976, 4.44]], "Si": [[9.902, 10.234, 4.677], [3.34, 3.107, 6.936], [7.672, 2.618, 9.247], [7.026, 8.46, 9.284], [10.898, 7.225, 1.581], [7.489, 5.708, 5.369], [10.141, 7.188, 4.598], [4.541, 2.056, 2.278], [4.304, 10.381, 1.876], [6.541, 2.952, 4.379], [3.259, 8.23, 3.563], [2.667, 0.204, 6.693]], "Sr": [[7.076, 8.869, 3.384]]}}, "run_times": ["melt and quench on the learned potential PET-MAD-S 1.6 (with VASP's single points, to correct its pressure), 6 runs (97 to 100 atoms): 5,917 to 6,437 s each on 4 vCPUs (AMD EPYC).", "r²SCAN+rVV10 relaxation in VASP, 6 runs (97 to 100 atoms): 285 to 1,532 s each on 16 vCPUs (AMD EPYC, Intel Xeon).", "r²SCAN response to a field in VASP, 4 runs (97 to 100 atoms): 977 to 2,973 s each on 16 vCPUs (AMD EPYC).", "r²SCAN+rVV10 force constants in VASP, 4 runs (97 to 100 atoms): 657 to 1,171 s each on 16 vCPUs (AMD EPYC).", "r²SCAN+rVV10 elastic constants in VASP, 5 runs (97 to 100 atoms): 674 to 1,476 s each on 16 vCPUs (AMD EPYC, Intel Xeon).", "HSE06 levels in VASP, 4 runs (97 to 100 atoms): 112 to 204 s each on 16 vCPUs (AMD EPYC, Intel Xeon).", "r²SCAN optical spectrum in VASP, 4 runs (97 to 100 atoms): 401 to 582 s each on 16 vCPUs (AMD EPYC, Intel Xeon).", "r²SCAN+rVV10 elastic constants in VASP, with no result: 1,255 s on 16 vCPUs (AMD EPYC).", "r²SCAN response to a field in VASP (again, by damped steps, as the Born charges had missed their sum rule) (100 atoms): 3,403 s on 16 vCPUs (AMD EPYC)."]}